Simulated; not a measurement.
{"formula": "V2O3", "space_group": "Iba2", "property": "altermagnetism and spin splitting", "method": {"name": "r²SCAN+U (U = 1 eV on V)", "program": "dft", "known_error": "Its classing of a given order agreed with a second analysis for all 137 antiferromagnets in our tests, and r²SCAN overstated the largest splitting by 40% in the one metal that we set against photoemission (Yang et al., arXiv:2405.12575)."}, "notes": ["These values belong to the calculated collinear order, which may well not be the real one, and another order would have others.", "A mean splitting is over a k-mesh with points where symmetry allows no splitting, which in our tests made it typically 5% too low, and can hide most of a small one.", "The search can miss an order that alternates from cell to cell, which would be no altermagnet. In our tests on 166 altermagnets that such a search had put below all other sorts of order, a missed one cut that lead by over 25% in a quarter of them, and lay below the altermagnet in two.", "The remaining notes are on the crystal's structure and ground state.", "The crystal's structure is within 0.1 Å of space group Ibca.", "In our tests on oxides, the gap in r²SCAN with a U missed measured ones by 0.5 eV on average, and was about as often too wide as too narrow.", "r²SCAN+U can choose the wrong magnetic order, or give one to a crystal that really has none.", "With a U, an order of the d orbitals can distort a crystal far more than it really does."], "caution": "The crystal's structure or ground state is in some doubt; see the notes after the results.", "values": {"is_altermagnet": true, "largest_spin_moment_within_a_sphere_μB": 1.54, "wave_type": "d", "mean_splitting_in_the_top_1_eV_of_filled_states_eV": 0.012, "mean_splitting_in_the_bottom_1_eV_of_empty_states_eV": 0.019, "largest_splitting_in_those_filled_states_eV": 0.171, "is_clearly_below_other_sorts_of_order": false, "best_other_order_less_best_altermagnet_meV_per_magnetic_atom": 0.7}, "measured": ["Measured on V2O3 (monoclinic, C2/c): ordered moment 1.2 μB (for V, neutron diffraction).", "Measured on V2O3 (monoclinic, C2/c): ordered moment 1.2 μB (for V, antiferromagnetic phase).", "Measured on V2O3 (monoclinic): ordered moment 1.2 μB (for V, low-temperature phase)."], "structure": {"cell": {"a": 9.404, "b": 9.488, "c": 9.328}, "sites": [["V", "4a", 0, 0, 0], ["V", "4b", 0, 0.5, 0.0611], ["V", "8c", 0.0017, 0.2492, 0.2802], ["V", "8c", 0.2168, 0.2499, 0.0297], ["V", "8c", 0.2489, 0.4688, 0.7807], ["O", "8c", 0.0931, 0.3915, 0.9057], ["O", "8c", 0.0944, 0.1076, 0.154], ["O", "8c", 0.1318, 0.3501, 0.6345], ["O", "8c", 0.1328, 0.1482, 0.4271], ["O", "8c", 0.1401, 0.1211, 0.8761], ["O", "8c", 0.1408, 0.3791, 0.1835]], "relaxed_in": "r²SCAN+U (U = 1 eV on V)", "starting_structure": "a calculated one from the Materials Project"}, "ground_state": {"method": "r²SCAN+U", "program": "dft", "energy_above_hull_meV_per_atom": 0, "magnetic_order": "antiferromagnetic", "kind_of_order_is_decided_in_this_method": false}, "notes_on_the_results": {"notes": ["In the calculated order, spins are opposed in half of the V3–V4 pairs at 3.10 Å and in all of the V2–V5 pairs at 3.12 Å. An element's sites are numbered as they come in the structure. The real crystal's pattern can be another.", "It is an altermagnet, of d-wave type. No translation or inversion takes one spin's atoms to the other's, but a glide reflection does. So the two spins' bands are split, with a sign that changes across two surfaces through Γ. Of the orders that were searched, the best that isn't an altermagnet lies within 1 meV per V of it, which is too close to rank. That compares the best order of each sort on the structure and k-points of the search's rougher runs, and so leaves out what each gains by relaxing.", "The splittings leave out spin–orbit coupling, and are between each band and the same band of the other spin at its k-point. The largest splitting found in the top 1 eV of the filled states is 0.17 eV, between −1.10 and −0.93 eV from the valence top, at the zone-boundary point k = (0.5, 0.5, 0). Bands are paired in order of energy, which understates a splitting where they cross. Here k is in the reciprocal axes of the conventional cell.", "Its class and wave type belong to the distorted crystal, and can be others in space group Ia-3, with which the relaxation began.", "The remaining notes are on the crystal's structure and ground state.", "The crystal's relaxation began in space group Ia-3 with 40 atoms in the primitive cell, and didn't keep that symmetry.", "The magnetic order is undecided, since the lowest states are too close to rank with confidence."]}}